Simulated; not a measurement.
{"formula": "BiCmBr6", "space_group": "C2", "property": "band gap", "method": {"name": "HSE06, without phonons or spin–orbit coupling, but for the values that name the coupling", "program": "dft", "known_error": "We have no test on such magnets, and in our tests on four magnetic dioxides of actinides HSE06 missed the measured gap by 0.3 eV on average."}, "notes": ["The least direct gap is taken within one spin.", "HSE06's band edges were sought on its k-mesh, at points where the ground state's bands lie at or near their edges, and where its own levels pointed to a narrower gap. So a place that symmetry doesn't fix is usually taken from those bands, and is only rough.", "That is with the moments along c, and is only an estimate, since a magnet's band edges may be other states in the two methods.", "Coordinates of k are in the reciprocal axes of the conventional cell.", "The remaining notes are on the crystal's structure and ground state.", "Nearly all the compounds of Cm from which the hull is built are copies of like elements' compounds, so a missing competing phase is likelier than usual.", "r²SCAN+rVV10 can choose the wrong magnetic order, or give one to a crystal that really has none."], "caution": "The crystal's structure or ground state is in some doubt; see the notes after the results.", "values": {"band_gap_eV": 4.27, "gap_type": "between opposite spins", "valence_top_at": "near k = (0.21, 0.02, 0.27)", "conduction_bottom_at": "zone-boundary point k = (0.5, 0.5, −0.5)", "least_direct_gap_eV": 4.41, "least_direct_gap_at": "near k = (0.21, 0.02, 0.27)", "band_gap_with_spin_orbit_eV": 3.58}, "structure": {"cell": {"a": 7.211, "b": 12.462, "c": 6.784, "beta": 110.62}, "sites": [["Bi", "2a", 0, 0, 0], ["Cm", "2a", 0, 0.3327, 0], ["Br", "4c", 0.2389, 0.1667, 0.2593], ["Br", "4c", 0.2451, 0.3369, 0.747], ["Br", "4c", 0.2457, 0.9953, 0.7471]], "relaxed_in": "r²SCAN+rVV10", "starting_structure": "a guess, made by putting other elements into another crystal's structure, with its cell estimated from like compounds, by learned potentials and a fit to DFT's volumes"}, "ground_state": {"method": "r²SCAN+rVV10", "program": "dft", "energy_above_hull_meV_per_atom": 26, "band_gap_eV": 3.33, "band_gap_with_spin_orbit_eV": 2.65, "magnetic_order": "ferromagnetic", "kind_of_order_is_decided_in_this_method": false}, "notes_on_the_results": {"notes": ["The valence top is in the majority spin, and the conduction bottom in the other.", "The gap with spin–orbit coupling is HSE06's, less the 0.69 eV that the coupling takes from the gap in r²SCAN+rVV10 on this structure.", "The remaining notes are on the crystal's structure and ground state.", "The magnetic order is undecided, since the lowest states are too close to rank with confidence.", "The gap depends on the order: in r²SCAN+rVV10 and on the same k-points, another state, with opposed spins and no net moment, has a gap that is 0.06 eV wider."]}, "run_times": {"this_property": ["HSE06 single point with band energies (8 atoms, 3×3×3 k-mesh, bands at 8 k-points, spin-polarised): 3.9 min on 16 vCPUs (Intel Xeon)."]}}